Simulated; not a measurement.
{"formula": "Co2S3", "space_group": "Pbcn", "property": "elastic stiffness", "method": {"name": "r²SCAN, from the stresses under strains of about 2% with the atoms relaxed, at 0 K", "program": "dft", "known_error": "In our tests of r²SCAN on semiconductors and insulators without moments, the bulk modulus was typically 6% from the measured one (167 crystals), and the shear modulus 4%, mostly too high (57). The strained cells have tetrahedra with Blöchl's correction."}, "notes": ["The constants are the independent ones, in Voigt's notation, with x along a and y in the plane of a and b.", "The first three moduli are a polycrystal's, as Hill's means of Reuss's and Voigt's bounds, and they give the sound speeds and the Debye temperature. The hydrostatic bulk modulus is a single crystal's, in the limit of zero pressure. The minimum conductivity is Cahill's estimate of what vibrations alone would carry in the same solid fully disordered, at high temperature, and isn't the crystal's.", "An elastically stable crystal can still have unstable vibrations."], "caution": "The crystal's structure or ground state is in some doubt; see the notes after the results.", "structure": {"cell": {"a": 8.127, "b": 5.704, "c": 5.83}, "sites": [["Co", "8d", 0.1052, 0.2487, 0.0342], ["S", "4c", 0, 0.5482, 0.25], ["S", "8d", 0.1524, 0.1099, 0.3967]], "relaxed_in": "r²SCAN", "starting_structure": "a calculated one from the Open Quantum Materials Database"}, "values": {"bulk_modulus_GPa": 148, "shear_modulus_GPa": 105, "young_modulus_GPa": 254, "poisson_ratio": 0.21, "elastically_stable": true, "elastic_constants_GPa": {"C11": 303, "C12": 64.1, "C13": 60.8, "C22": 297, "C23": 102, "C33": 284, "C44": 131, "C55": 81.7, "C66": 99.8}, "density_g_per_cm3": 5.26, "hydrostatic_bulk_modulus_GPa": 148, "bulk_modulus_bounds_GPa": [148, 149], "shear_modulus_bounds_GPa": [103, 106], "universal_anisotropy_index": 0.16, "bulk_over_shear_modulus": 1.42, "young_moduli_along_x_y_z_GPa": [283, 254, 244], "linear_compressibilities_along_x_y_z_per_TPa": [2.41, 2.08, 2.26], "longitudinal_sound_speed_km_per_s": 7.4, "transverse_sound_speed_km_per_s": 4.46, "mean_sound_speed_km_per_s": 4.93, "debye_temperature_K": 617, "minimum_lattice_thermal_conductivity_W_per_m_K": 1.6}, "measured": ["Measured on Co2S3 (phase not stated): density 4.8 g/cm³.", "Measured on Co2S3 (phase not stated): density 4.8 g/cm³ (cubic crystals).", "Measured on Co2S3 (cubic): density 4.8 g/cm³ (298 K)."], "ground_state": {"method": "r²SCAN", "program": "dft", "energy_above_hull_meV_per_atom": 46, "magnetic_order": "none"}, "notes_on_the_results": {"notes": ["The remaining notes are on the crystal's structure and ground state.", "Another structure of this formula, one from the Materials Project in space group R-3c, lies 22 meV per atom below the crystal.", "In r²SCAN, a gap as narrow as this crystal's is often half the real one, or less."]}, "run_times": {"this_property": ["r²SCAN relaxation in a fixed cell for the elastic constants, 6 runs (20 atoms, 1,296 k-points): from 78 s (5 steps) to 2.5 min (4 steps) on 16 vCPUs (Intel Xeon), summing to 10 min."]}}